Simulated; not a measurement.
{"formula": "Tl2CO3", "space_group": "C2/m", "property": "phonon spectrum", "method": {"name": "harmonic phonons by finite displacements in r²SCAN+rVV10", "program": "The DFT code for the forces and phonopy 4.13 for the interpolation, with our own scripts for the force constants and sums", "known_error": "In our tests of r²SCAN on insulators without moments, the highest optical frequency at Γ, without any longitudinal shift, was typically 1.3% from the measured one (91 crystals) and the entropy at 298 K 1.2% (62), with nine in ten within about 6 and 4%, but one soft polar mode was 30% too low."}, "notes": ["The force constants are from frozen waves at 6 distinct wavevectors, on a superlattice that is at least 10 Å across.", "The LO–TO splitting is from Born charges and ε∞ found by perturbation theory with r²SCAN.", "The optical frequencies at Γ are without the shift of the longitudinal modes.", "The sums over the modes are given whether or not the crystal survives to each temperature, and leave out anharmonicity and thermal expansion.", "An instability between the calculated wavevectors could be missed, as could a weak one to a uniform strain.", "The Debye temperature is that of a Debye spectrum with the same mean frequency, and can lie far from the usual one, which rests on the sound waves.", "Wavevectors q are in the reciprocal axes of the conventional cell.", "The vibrations are calculated without spin–orbit coupling, which can shift them with such heavy atoms.", "The remaining notes are on the crystal's structure and ground state.", "The gap in r²SCAN+rVV10 is typically 20 to 30% too narrow, by our tests.", "With spin–orbit coupling a gap in r²SCAN+rVV10 is usually too narrow, so it needn't be nearer the real one than the gap without."], "caution": "Some of these results are doubtful; see the notes after them.", "values": {"has_imaginary_modes": false, "highest_frequency_cm-1": 1457, "optical_frequencies_at_gamma_cm-1": [36, 37, 38, 47, 51, 55, 61, 77, 88, 91, 108, 116, 125, 133, 145, 147, 158, 176, 182, 190, 194, 671, 673, 677, 679, 838, 845, 1058, 1059, 1337, 1349, 1396, 1415], "highest_longitudinal_frequency_at_gamma_cm-1": 1457, "frequencies_at_zone_boundary_cm-1": {"q = (0, 0, 1/2)": [22, 24, 24, 27, 39, 45, 53, 53, 55, 56, 78, 88, 100, 108, 134, 136, 137, 154, 164, 170, 175, 183, 189, 217, 672, 672, 673, 683, 838, 846, 1059, 1059, 1338, 1346, 1423, 1440], "q = (1/2, 1/2, 0)": [24, 30, 34, 35, 38, 41, 53, 54, 60, 68, 73, 82, 116, 121, 123, 130, 141, 143, 154, 156, 170, 197, 197, 203, 677, 679, 681, 682, 838, 845, 1057, 1057, 1361, 1380, 1402, 1403], "q = (1, 0, 1/2)": [25, 29, 30, 31, 44, 45, 47, 49, 51, 55, 82, 87, 91, 105, 119, 146, 149, 152, 155, 158, 159, 200, 201, 226, 671, 673, 676, 676, 838, 846, 1059, 1060, 1334, 1353, 1423, 1441], "q = (1/2, 1/2, 1/2)": [30, 32, 33, 35, 41, 42, 48, 50, 63, 69, 82, 87, 118, 120, 129, 133, 144, 152, 156, 158, 168, 187, 190, 218, 675, 677, 679, 680, 838, 845, 1057, 1058, 1355, 1370, 1409, 1429], "q = (1, 0, 0)": [31, 33, 35, 35, 38, 39, 48, 54, 55, 55, 81, 81, 97, 101, 111, 136, 137, 147, 150, 152, 163, 169, 204, 225, 671, 672, 676, 680, 838, 846, 1059, 1059, 1336, 1352, 1407, 1448]}, "dispersion_cm-1": {"(ζ, 0, 0)": {"ζ = 0": [0, 0, 0, 36, 37, 38, 47, 51, 55, 61, 79, 88, 91, 107, 116, 132, 145, 147, 158, 176, 182, 189, 194, 222, 671, 673, 677, 679, 839, 845, 1059, 1059, 1337, 1349, 1396, 1415], "ζ = 1/2*": [21, 21, 29, 35, 37, 41, 46, 51, 53, 59, 80, 85, 93, 103, 109, 141, 141, 148, 156, 165, 172, 179, 197, 223, 670, 673, 676, 680, 839, 846, 1058, 1060, 1339, 1348, 1401, 1432], "ζ = 1": [31, 33, 35, 35, 38, 39, 48, 54, 55, 55, 81, 81, 97, 101, 111, 136, 137, 147, 150, 152, 163, 169, 204, 225, 671, 672, 676, 680, 838, 846, 1059, 1059, 1336, 1352, 1407, 1448]}, "(0, ζ, 0)": {"ζ = 0": [0, 0, 0, 36, 37, 38, 49, 51, 55, 61, 77, 88, 107, 116, 120, 125, 133, 147, 158, 162, 176, 190, 194, 230, 671, 676, 677, 679, 838, 845, 1058, 1059, 1337, 1396, 1415, 1423], "ζ = 1/2*": [25, 28, 31, 34, 38, 42, 51, 56, 58, 66, 76, 81, 107, 118, 125, 134, 141, 145, 153, 163, 167, 185, 194, 216, 677, 680, 680, 683, 838, 845, 1057, 1057, 1356, 1384, 1403, 1404], "ζ = 1": [31, 33, 35, 35, 38, 39, 48, 54, 55, 55, 81, 81, 97, 101, 111, 136, 137, 147, 150, 152, 163, 169, 204, 225, 671, 672, 676, 680, 838, 846, 1059, 1059, 1336, 1352, 1407, 1448]}, "(0, 0, ζ)": {"ζ = 0": [0, 0, 0, 36, 37, 38, 47, 51, 55, 61, 78, 88, 91, 107, 116, 129, 145, 147, 158, 176, 182, 186, 194, 218, 671, 673, 677, 683, 838, 845, 1058, 1059, 1337, 1349, 1415, 1443], "ζ = 1/4*": [12, 14, 25, 32, 38, 42, 48, 51, 55, 57, 83, 85, 95, 108, 126, 132, 133, 153, 163, 175, 184, 185, 186, 219, 671, 673, 675, 683, 838, 845, 1058, 1060, 1338, 1348, 1419, 1441], "ζ = 1/2": [22, 24, 24, 27, 39, 45, 53, 53, 55, 56, 78, 88, 100, 108, 134, 136, 137, 154, 164, 170, 175, 183, 189, 217, 672, 672, 673, 683, 838, 846, 1059, 1059, 1338, 1346, 1423, 1440]}}, "density_of_states": {"bin_width_cm-1": 100, "percent_of_modes": [34, 30, 3, 0, 0, 0, 11, 0, 6, 0, 6, 0, 0, 6, 5]}, "mean_frequency_cm-1": 403, "mean_frequency_by_element_cm-1": {"Tl": 55, "C": 962, "O": 448}, "debye_temperature_of_the_mean_frequency_K": 772, "widest_gap_cm-1": 440, "branch_groups": [{"branches": 24, "range_cm-1": [0, 230], "kinetic_energy_percent": {"Tl": 50, "O": 45}}, {"branches": 4, "range_cm-1": [670, 684], "kinetic_energy_percent": {"O": 93}}, {"branches": 2, "range_cm-1": [838, 846], "kinetic_energy_percent": {"C": 79, "O": 21}}, {"branches": 2, "range_cm-1": [1056, 1060], "kinetic_energy_percent": {"O": 100}}, {"branches": 4, "range_cm-1": [1333, 1457], "kinetic_energy_percent": {"C": 73, "O": 27}}], "zero_point_energy_meV_per_atom": 74.9, "vibrational_free_energy_meV_per_atom": {"50 K": 73, "100 K": 67, "200 K": 45, "298 K": 15, "600 K": -112, "1000 K": -332}, "vibrational_entropy_J_per_K_mol_atoms": {"50 K": 7.7, "100 K": 15.6, "200 K": 26.0, "298 K": 32.9, "600 K": 46.9, "1000 K": 58.5}, "isochoric_heat_capacity_J_per_K_mol_atoms": {"50 K": 9.2, "100 K": 13.5, "200 K": 16.4, "298 K": 18.2, "600 K": 21.8, "1000 K": 23.5}, "isochoric_specific_heat_at_298_K_J_per_g_K": 0.233, "mean_on_site_force_constant_N_per_m": {"Tl": 50, "C": 818, "O": 343}, "rms_displacement_along_one_axis_at_298_K_Å": null, "rms_displacement_along_one_axis_at_0_K_Å": {"Tl": 0.044, "C": 0.06, "O": 0.075}, "rms_displacement_by_axis_at_298_K_Å": null}, "measured": ["Measured: standard entropy 159 J/(mol K) (monoclinic, 298 K).", "Measured: standard entropy 155.2 J/(mol K) (298 K).", "Measured: standard entropy 37.1 cal/(mol K) (single crystal, 298 K)."], "structure": {"cell": {"a": 12.233, "b": 5.34, "c": 7.462, "beta": 122.83}, "sites": [["Tl", "4i", 0.0825, 0, 0.3056], ["Tl", "4i", 0.3652, 0, 0.2401], ["C", "4i", 0.3386, 0, 0.8064], ["O", "4i", 0.3333, 0, 0.6302], ["O", "8j", 0.1582, 0.2906, 0.103]], "relaxed_in": "r²SCAN+rVV10", "starting_structure": "a calculated one from the Materials Project"}, "ground_state": {"method": "r²SCAN+rVV10", "program": "dft", "energy_above_hull_meV_per_atom": 0, "magnetic_order": "none"}, "notes_on_the_results": {"notes": ["The zone's boundary is listed only where a wave doubles the cell. The softest mode there has 92% of its kinetic energy on Tl, and moves the atoms mostly along b. Tl moves furthest.", "In the interpolation, a few waves near zero frequency give 10% of the atoms' mass-weighted mean square displacement when warm. So the displacements at 298 K are unsettled and may be far off, and those at 0 K and the sums at 50 to 200 K are less sure than the rest.", "The displacements at 0 K are rough, since they rest on long waves that slide layers, chains or molecules past one another.", "The dispersion's lines are in the reciprocal axes of the conventional cell, and run from Γ up to the wave that doubles the primitive cell. A point with * is interpolated, which is least sure for the lowest branches, and can make a real mode imaginary. At ζ = 0 the longitudinal modes have their shift for that direction. Here the interpolation may well make the lowest modes too soft."]}, "run_times": {"this_property": ["r²SCAN+rVV10 single point (12 atoms, 96 k-points): 14 s on 4 vCPUs (AMD EPYC).", "r²SCAN+rVV10 single point, 91 runs: from 6 s (12 atoms, 96 k-points) to 18 s (24 atoms, 48 k-points) on 16 vCPUs (AMD EPYC), summing to 19 min.", "r²SCAN DFPT permittivity and Born charges with their ground state (12 atoms, 45 k-points, further k-points of its own for the field's response): 11 s on 16 vCPUs (AMD EPYC).", "phonopy, phonon spectrum and thermal properties from given force constants (12 atoms): 5 s on 4 vCPUs (AMD EPYC).", "phonopy, phonon density of states from given force constants (12 atoms): 3 s on 4 vCPUs (AMD EPYC).", "phonopy, phonon dispersion from given force constants (12 atoms): 1 s on 4 vCPUs (AMD EPYC).", "Together these used 5.2 vCPU-hours."]}}